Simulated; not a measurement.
{"formula": "Ca2CuRuO6", "space_group": "C2", "property": "Bader charges", "method": {"name": "r²SCAN+U (U = 3 eV on Cu), with Bader's analysis of the density", "program": "our DFT code", "known_error": "In our tests on over 100 crystals, our DFT code's and VASP's mean charges of an element differed by 0.01 e in the median, and by about 0.3 e at most, in perchlorates, where our DFT code's match a calculation with all the electrons."}, "notes": ["A Bader charge is not an oxidation state: in a salt it's usually smaller, and in an alloy it also counts how the atoms share the space.", "Our own script averages the atoms' charges, and gives any maximum of the density on a bond between two like atoms of a non-metal or metalloid to those atoms.", "Electrons between the atoms, as in an electride, count as an atom's unless the density has a maximum there.", "The remaining notes are on the crystal's structure and ground state.", "The crystal's structure is within 0.1 Å of space group C2/m.", "r²SCAN+U can choose the wrong magnetic order, or give one to a crystal that really has none."], "caution": "The crystal's structure or ground state is in some doubt; see the notes after the results.", "values": {"mean_charges_e": {"Ca": 1.62, "Cu": 1.4, "Ru": 2.14, "O": -1.13}, "mean_basin_volumes_Å3": {"Ca": 11.4, "Cu": 7.8, "Ru": 9.4, "O": 11.9}}, "structure": {"cell": {"a": 9.292, "b": 5.403, "c": 5.479, "beta": 125.62}, "sites": [["Ca", "4c", 0.2502, 0, 0.2639], ["Cu", "2a", 0, 0.4973, 0], ["Ru", "2b", 0, 0.9966, 0.5], ["O", "4c", 0.0549, 0.2445, 0.3131], ["O", "4c", 0.0558, 0.7503, 0.3104], ["O", "4c", 0.2453, 0.9896, 0.8424]], "relaxed_in": "r²SCAN+U (U = 3 eV on Cu)", "starting_structure": "a calculated one from the Alexandria database"}, "ground_state": {"method": "r²SCAN+U", "program": "our DFT code", "energy_above_hull_meV_per_atom": 56, "magnetic_order": "ferrimagnetic"}, "notes_on_the_results": {"notes": ["The remaining notes are on the crystal's structure and ground state.", "The crystal comes out as a metal with its U, which suits insulators: a U favours moments, and an order of charges or orbitals that would open a gap can be missed.", "The ground state leaves out spin–orbit coupling, which is strong on Ru, and can change or remove the moments, and with them the order and any gap."]}, "run_times": {"this_property": ["Our DFT code, r²SCAN+U single point with Bader charges (10 atoms, 810 k-points, spin-polarised): 90 s on 16 vCPUs (Intel Xeon)."]}}